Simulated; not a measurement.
{"formula": "ZrTiO4", "space_group": "P2_12_12", "property": "electric field gradients and quadrupole couplings", "method": {"name": "r²SCAN", "program": "dft", "known_error": "In our tests on 74 crystals, 83 quadrupole couplings of various elements lay typically 10% from the measured ones, and within 25% four times in five, though small ones can be far off."}, "notes": ["The gradients are for atoms at rest. Vzz is the tensor's principal value of largest size. A coupling is the size of eQVzz/h, for the isotope's tabulated quadrupole moment Q (Stone, IAEA, INDC(NDS)-0833, 2021). A site's number counts its element's sites in the structure's order.", "The remaining notes are on the crystal's structure and ground state.", "In a wide-gap oxide of Ti, V, Nb, Ta, Mo or W, the gap in r²SCAN is typically 0 to 15% below the measured edge of absorption, by our tests."], "caution": "Some of these results are doubtful; see the notes after them.", "structure": {"cell": {"a": 4.738, "b": 5.096, "c": 5.648}, "sites": [["Zr", "2a", 0, 0, 0.0769], ["Ti", "2b", 0, 0.5, 0.4305], ["O", "4c", 0.2169, 0.6607, 0.1493], ["O", "4c", 0.2381, 0.1772, 0.375]], "relaxed_in": "r²SCAN", "starting_structure": "a calculated one from the Materials Project"}, "values": {"sites": {"Zr": {"Vzz_1e21_V_per_m2": 4.85, "asymmetry": 0.91, "isotope": "91Zr", "quadrupole_coupling_size_MHz": 20.6, "highest_NQR_line_MHz": 5.54}, "Ti": {"Vzz_1e21_V_per_m2": -4.65, "asymmetry": 0.1, "Vzz_axis": "at 36° to its shortest bond (to O)", "isotope": "49Ti", "quadrupole_coupling_size_MHz": 27.7, "highest_NQR_line_MHz": 5.94}, "O1": {"Vzz_1e21_V_per_m2": 2.52, "asymmetry": 0.98, "isotope": "17O", "quadrupole_coupling_size_MHz": 1.56, "highest_NQR_line_MHz": 0.413}, "O2": {"Vzz_1e21_V_per_m2": -2.38, "asymmetry": 0.94, "isotope": "17O", "quadrupole_coupling_size_MHz": 1.48, "highest_NQR_line_MHz": 0.394}}}, "ground_state": {"method": "r²SCAN", "program": "dft", "energy_above_hull_meV_per_atom": 56, "magnetic_order": "none"}, "notes_on_the_results": {"notes": ["Among the atoms of Ti, Vzz lies along 2 different directions.", "Where the asymmetry is near 1, Vzz's sign and axis say little.", "The remaining notes are on the crystal's structure and ground state.", "Another structure of this formula, one from Alexandria in space group P2/c, lies 52 meV per atom below the crystal."]}, "run_times": {"this_property": ["r²SCAN single point with electric field gradients (12 atoms, 300 k-points): 20 s on 4 vCPUs (AMD EPYC)."]}}